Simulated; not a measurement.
{"formula": "BaZnF4", "space_group": "I4/mcm", "property": "refractive index and optical absorption", "method": {"name": "r²SCAN by independent particles, moved to HSE06's gap, without excitons, local fields, phonons or spin–orbit coupling", "program": "dft", "known_error": "In our tests on 54 crystals with direct gaps over 1.2 eV, it missed the refractive index measured below the gap by 3% on average, while Abbe numbers were about a quarter too high, and absorption near the edge was often only half the measured."}, "notes": ["The onsets rest on HSE06's gap, which is too narrow in such halides, and leave out excitons, which lower a real edge and so take back part of that error. In our tests on five, that gap lay from 1.5 eV under the measured edge of absorption to 0.3 above it.", "The remaining notes are on the crystal's structure and ground state.", "The gap of a halide in r²SCAN is typically 25 to 35% too narrow, by our tests."], "caution": "The crystal's structure or ground state is in some doubt; see the notes after the results.", "values": {"refractive_index_at_long_wavelengths": 1.49, "electronic_permittivity": 2.21, "refractive_index_at_589_nm": 1.5, "refractive_index_at_589_nm_by_polarisation": {"across c": 1.49, "along c": 1.5}, "birefringence_at_long_wavelengths": 0.005, "birefringence_at_589_nm": 0.005, "abbe_number": 86, "onset_of_direct_absorption_at_1_per_μm_eV": 8.19, "onset_above_band_gap_eV": 1.41, "onset_of_direct_absorption_at_10_per_μm_eV": 8.57, "direct_absorption_at_589_nm_per_μm": 0, "efficiency_of_an_ideal_solar_cell_0.5_μm_thick_by_direct_absorption_percent": 0.0}, "measured": ["Measured on BaZnF4 (Cmc21): refractive index 1.5144 (at 589 nm, middle principal value).", "Measured on BaZnF4 (Cmc21): refractive index 1.517 (at 530 nm, along c).", "Measured on BaZnF4 (Cmc21): refractive index 1.49 (at 1060 nm, least principal value).", "Measured on BaZnF4 (Cmc21): refractive index 1.4967 (at 589 nm, least principal value)."], "structure": {"cell": {"a": 5.925, "c": 11.26}, "sites": [["Ba", "4a", 0, 0, 0.25], ["Zn", "4d", 0, 0.5, 0], ["F", "16l", 0.168, 0.668, 0.1187]], "relaxed_in": "r²SCAN", "starting_structure": "a calculated one from the Open Quantum Materials Database"}, "ground_state": {"method": "r²SCAN", "program": "dft", "energy_above_hull_meV_per_atom": 104, "magnetic_order": "none"}, "notes_on_the_results": {"notes": ["Every transition is moved up by 1.68 eV, which makes the least direct gap 6.78 eV, as in HSE06. That is also its band gap.", "The transition across r²SCAN's least direct gap, at Γ, is forbidden or nearly so: its Kane energy 2|p|²/m is under 0.01 eV. The first transition at that point whose mean Kane energy is 1 eV or more lies 1.42 eV higher.", "Direct absorption that is under 1 per μm, but can still matter in a thick piece, begins at the least direct gap of 6.78 eV.", "Some polarisation reaches 1 per μm at 8.13 eV, and at 8.22 eV all of them do, a spread of 0.09 eV. By axis, it is first reached at 8.22 eV across c and 8.13 eV along c.", "Up to 14 eV, the mean ε₂, smoothed by 0.1 eV, has peaks of 1.3 at 9.9 eV, 2.3 at 12.6 eV and 2.3 at 13.5 eV.", "The remaining notes are on the crystal's structure and ground state.", "Another structure of this formula, a measured one (COD 2104455) in space group Cmc2_1, lies 102 meV per atom below the crystal."]}, "run_times": {"this_property": ["HSE06 single point with band energies (12 atoms, 32 k-points, bands at 2 k-points): 12 s on 16 vCPUs (Intel Xeon).", "r²SCAN single point with independent-particle optics (12 atoms, 5×5×5 k-mesh, 101 bands, k·p interpolation between the k-points): 73 s on 4 vCPUs (Intel Xeon).", "r²SCAN single point with independent-particle optics (12 atoms, 5×5×5 k-mesh, 1 k-point for the optics, 35 empty bands): 21 s on 4 vCPUs (Intel Xeon).", "Together these used 9.5 vCPU-minutes."]}}